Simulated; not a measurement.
{"formula": "Ag2HgSiTeSe3", "space_group": "Cm", "property": "infrared spectrum", "method": {"name": "r²SCAN+rVV10, from the harmonic vibrations at Γ and the Born charges, with the response to a field in r²SCAN", "program": "dft", "known_error": "In our tests of r²SCAN on 200 measured infrared and Raman lines of 41 crystals, half of the frequencies were within 1.6% and nine in ten within 7%, soft ones worst, but no intensity was compared with a measurement."}, "notes": ["By symmetry, the optical modes are 12A′ + 9A″, seen in both Raman and infrared spectra.", "Only a few kinds of bond are examined in naming a mode's motion, so it may also stretch others.", "The lines are at their harmonic, transverse frequencies. Stability away from Γ wasn't calculated. Intensities are areas, averaged over directions and for a mole of the formula as it's written. A relative one has the largest as 100. Brackets give the direction of the field that is absorbed. Only the main shares of the kinetic energy are given.", "The values leave out spin–orbit coupling.", "The remaining notes are on the crystal's structure and ground state.", "r²SCAN+rVV10 puts Cu's and Ag's filled d levels too high, so such a compound's gap is typically 0.6 to 1.1 eV too narrow, and can close."], "caution": "Some of these results are doubtful; see the notes after them.", "values": {"infrared_active_lines": 21, "strongest_line_cm-1": 372, "its_intensity_km_per_mol": 482, "total_intensity_km_per_mol": 1626, "highest_polar_longitudinal_frequency_cm-1": 425, "lines": [{"frequency_cm-1": 6, "symmetry": "A″ (∥ b)", "relative_intensity": 0, "raman_active": true, "kinetic_energy": "Hg 45%, Ag 33%"}, {"frequency_cm-1": 24, "symmetry": "A′ (⊥ b)", "relative_intensity": 2, "raman_active": true, "kinetic_energy": "Hg 47%, Ag 31%"}, {"frequency_cm-1": 36, "symmetry": "A″ (∥ b)", "relative_intensity": 1, "raman_active": true, "kinetic_energy": "Ag 71%, Se 25%"}, {"frequency_cm-1": 42, "symmetry": "A′ (⊥ b)", "relative_intensity": 0, "raman_active": true, "kinetic_energy": "Hg 53%, Ag 18%"}, {"frequency_cm-1": 55, "symmetry": "A′ (⊥ b)", "relative_intensity": 1, "raman_active": true, "kinetic_energy": "Ag 79%"}, {"frequency_cm-1": 60, "symmetry": "A″ (∥ b)", "relative_intensity": 2, "raman_active": true, "kinetic_energy": "Ag 75%, Se 20%"}, {"frequency_cm-1": 97, "symmetry": "A″ (∥ b)", "relative_intensity": 30, "raman_active": true, "kinetic_energy": "Se 36%, Ag 30%, Hg 21%"}, {"frequency_cm-1": 105, "symmetry": "A′ (⊥ b)", "relative_intensity": 14, "raman_active": true, "kinetic_energy": "Ag 36%, Te 29%, Se 17%"}, {"frequency_cm-1": 114, "symmetry": "A′ (⊥ b)", "relative_intensity": 20, "raman_active": true, "kinetic_energy": "Ag 37%, Se 28%, Te 17%"}, {"frequency_cm-1": 130, "symmetry": "A″ (∥ b)", "relative_intensity": 1, "raman_active": true, "kinetic_energy": "Te 55%, Se 27%"}, {"frequency_cm-1": 143, "symmetry": "A′ (⊥ b)", "relative_intensity": 0, "raman_active": true, "kinetic_energy": "Te 58%, Se 24%"}, {"frequency_cm-1": 146, "symmetry": "A″ (∥ b)", "relative_intensity": 0, "raman_active": true, "kinetic_energy": "Se 90%"}, {"frequency_cm-1": 157, "symmetry": "A′ (⊥ b)", "relative_intensity": 2, "raman_active": true, "kinetic_energy": "Se 80%"}, {"frequency_cm-1": 160, "symmetry": "A″ (∥ b)", "relative_intensity": 3, "raman_active": true, "kinetic_energy": "Se 74%, Ag 17%"}, {"frequency_cm-1": 161, "symmetry": "A′ (⊥ b)", "relative_intensity": 6, "raman_active": true, "kinetic_energy": "Se 75%"}, {"frequency_cm-1": 178, "symmetry": "A′ (⊥ b)", "relative_intensity": 8, "raman_active": true, "kinetic_energy": "Se 71%, Ag 22%"}, {"frequency_cm-1": 185, "symmetry": "A″ (∥ b)", "relative_intensity": 2, "raman_active": true, "kinetic_energy": "Se 69%, Ag 27%"}, {"frequency_cm-1": 202, "symmetry": "A′ (⊥ b)", "relative_intensity": 0, "raman_active": true, "kinetic_energy": "Se 86%"}, {"frequency_cm-1": 346, "symmetry": "A′ (⊥ b)", "relative_intensity": 71, "raman_active": true, "kinetic_energy": "Si 86%"}, {"frequency_cm-1": 372, "symmetry": "A″ (∥ b)", "relative_intensity": 100, "raman_active": true, "kinetic_energy": "Si 83%, Se 17%", "motion": "stretches Si–Se"}, {"frequency_cm-1": 414, "symmetry": "A′ (⊥ b)", "relative_intensity": 69, "raman_active": true, "kinetic_energy": "Si 84%, Se 16%", "motion": "stretches Si–Se"}]}, "structure": {"cell": {"a": 8.509, "b": 8.251, "c": 7.282, "beta": 124.3}, "sites": [["Ag", "4b", 0, 0.2202, 0], ["Hg", "2a", 0.4348, 0, 0.4897], ["Si", "2a", 0.9454, 0, 0.4789], ["Te", "2a", 0.3035, 0, 0.7594], ["Se", "2a", 0.828, 0, 0.6915], ["Se", "4b", 0.3619, 0.2784, 0.2511]], "relaxed_in": "r²SCAN+rVV10", "starting_structure": "a calculated one from the Open Quantum Materials Database"}, "ground_state": {"method": "r²SCAN+rVV10", "program": "dft", "energy_above_hull_meV_per_atom": 51, "magnetic_order": "none"}, "notes_on_the_results": {"notes": ["The Born charges, as means over directions and each element's atoms, are 1.18 for Ag, 2.81 for Hg, 2.67 for Si, −1.46 for Te and −2.13 for Se. A line's dipole needn't follow from the mean Born charges, since their principal values run from 1.86 to 3.36 for Hg, from −2.25 to −0.74 for Te and from −3.59 to −1.19 for Se.", "The polar mode at 6 cm⁻¹ is so soft that a small error in the forces would move it far.", "The lowest vibration at Γ, at 6 cm⁻¹, is too near zero to tell whether the crystal would distort.", "The remaining notes are on the crystal's structure and ground state.", "The crystal's relaxation moved far from the starting structure."]}, "run_times": {"this_property": ["r²SCAN+rVV10 finite-difference Γ-point phonons with their ground state, 2 runs (8 atoms): 3.6 min (180 k-points) and 15 min (800 k-points) on 16 vCPUs (AMD EPYC).", "r²SCAN DFPT permittivity and Born charges with their ground state (8 atoms, 180 k-points, further k-points of its own for the field's response): 2.0 min on 16 vCPUs (AMD EPYC).", "Together these used 5.4 vCPU-hours."]}}